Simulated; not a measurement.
{"material": "amorphous Si₆₁Y₃₉ oxynitride with 14% N", "nominal_atomic_percent": {"N": 8.79, "O": 53.99, "Si": 22.7, "Y": 14.51}, "how_its_cells_were_made": "The learned potential PET-MAD-S 1.6 cooled 6 melts of about 100 atoms (starting temperature 4000 to 4400 K) at 88 to 97 K/ps, with its pressure corrected to DFT's, to 45% of their starting temperature, and then to 300 K in a few ps. VASP, in r²SCAN+rVV10 without spin, then relaxed each glass's atoms and volume at 0 K. Springs kept the hot anions from pairing. So fast a quench leaves more disorder than a real glass has, and the composition may really crystallise or unmix.", "cell": "Number 2 of 6. One cell's values scatter about the glass's.", "atoms_in_the_cell": {"N": 9, "O": 55, "Si": 23, "Y": 15}, "structure": {"method": "A learned potential's quench, last relaxed in r²SCAN+rVV10 by our DFT code.", "cubic_cell_side_angstrom": 11.071, "positions_angstrom": {"N": [[5.1, 8.72, 3.11], [10.76, 1.15, 4.79], [6.24, 4.59, 1.26], [9.45, 1.85, 7.35], [5.94, 7.02, 7.37], [1.22, 3.61, 4.54], [9.68, 3.81, 5.33], [3.89, 9.88, 5.37], [5.67, 0.16, 4.32]], "O": [[7.52, 3.99, 7.04], [7.2, 10.37, 10.14], [3.86, 5.01, 11.05], [10.65, 1.54, 10.24], [5.93, 6.56, 4.91], [3.9, 4.66, 8.47], [7.01, 7.91, 9.38], [3.57, 3.75, 2.13], [8.39, 7.19, 6.38], [7.8, 4.91, 3.5], [10.23, 5.86, 3.42], [10.44, 9.31, 3.68], [0.34, 6.19, 5.84], [2.24, 9.18, 2.29], [10.26, 10.42, 6.72], [6.14, 5.01, 9.61], [10.02, 7.7, 1.56], [6.54, 8.99, 5.57], [3.87, 1.57, 5.9], [6.83, 2.43, 5.05], [4.44, 7.07, 9.54], [4.39, 6.2, 2.28], [8.83, 9.94, 1.65], [4.97, 3.93, 5.94], [1.37, 6.42, 2.06], [6.36, 10.75, 1.65], [8.29, 1.26, 0.57], [0.36, 8.18, 7.66], [7.99, 1.04, 3.11], [10.65, 5.08, 0.88], [1.03, 2.56, 0.89], [2.39, 2.33, 8.27], [1.51, 4.59, 9.51], [1.18, 8.01, 10.14], [1.93, 0.41, 10.17], [8.16, 0.22, 5.51], [0.69, 11.07, 1.27], [3.09, 7.77, 6.83], [10.02, 3.29, 3.0], [5.2, 0.82, 9.85], [8.2, 8.01, 3.52], [1.95, 4.67, 6.96], [2.78, 5.64, 4.71], [10.39, 9.87, 9.6], [6.01, 1.98, 7.64], [9.83, 7.28, 9.31], [6.7, 8.15, 1.09], [8.0, 3.47, 10.39], [9.74, 4.65, 7.96], [1.44, 9.03, 5.15], [2.99, 0.95, 3.66], [4.67, 9.61, 0.28], [8.13, 6.03, 10.87], [5.03, 9.53, 8.78], [2.25, 10.41, 7.43]], "Si": [[6.82, 7.44, 5.97], [0.86, 1.13, 0.12], [10.81, 2.78, 4.47], [5.58, 10.36, 10.13], [5.68, 9.27, 1.64], [2.59, 9.21, 6.33], [9.64, 0.69, 6.02], [4.63, 4.8, 1.5], [10.82, 6.28, 1.96], [9.32, 8.75, 2.7], [5.41, 9.54, 4.55], [2.42, 3.9, 8.35], [4.03, 0.42, 4.79], [5.57, 7.95, 8.69], [7.15, 4.76, 10.97], [4.6, 5.48, 9.69], [11.0, 8.45, 9.2], [7.88, 0.24, 1.71], [9.27, 4.58, 3.86], [7.14, 0.95, 4.49], [1.38, 5.06, 5.36], [6.25, 3.06, 6.44], [9.16, 3.5, 6.92]], "Y": [[0.36, 5.98, 8.1], [9.73, 2.98, 0.73], [0.3, 0.44, 8.36], [7.49, 1.49, 9.42], [6.63, 6.57, 2.78], [8.45, 8.42, 10.82], [2.99, 7.54, 3.36], [1.09, 10.7, 3.47], [2.18, 9.54, 0.24], [7.97, 6.07, 8.43], [4.25, 5.96, 6.4], [3.94, 0.81, 7.97], [3.4, 3.17, 4.27], [1.77, 4.55, 0.75], [10.35, 8.35, 5.72]]}}, "density": {"method": "The volume that VASP's r²SCAN+rVV10 gave after the learned potential's quench.", "known_error": "It was 4% from the measured density (root mean square) in 45 oxide glasses and dense films.", "g_per_cm3": 3.65}, "thermal_conductivity": {"method": "Calculated by the harmonic theory of Allen and Feldman, in r²SCAN+rVV10 without spin, by our plane-wave PAW DFT code. That relaxed the cell's atoms again at its volume, to 0.003 eV/Å, and found its force constants by perturbation theory, at 500 eV and Γ. They were interpolated to 4×4×4 wavevectors, with the long-ranged forces of the Born charges. A mode's diffusivity sums its couplings to the others by the heat flux, and we gave that sum's delta function a Gaussian's standard deviation of 1.3 meV, which is four spacings of the lower half of the modes. The modes have Bose–Einstein statistics, and the structure is frozen at every temperature. Anharmonicity, the long free paths of sound waves, any electrons' heat and a film's interfaces are left out.", "known_error": "It usually reads low, and it failed its check on films. For about 55 bulk oxide glasses at room temperature, it gave a median 0.8 of the measured value, and 0.65 to 1.1 for eight in ten. About a quarter of those were measured as diffusivities, which we multiplied by our own heat capacities. For 19 oxide and nitride films the median was 0.8 too, but that range was 0.5 to 1.6, and it predicted the changes between one laboratory's films no better than assuming none. In–Zn and In–Ga–Zn oxides read 0.45 to 0.75, and no oxide of Hf or Zr could be checked. Other temperatures are nearly unchecked, and the cold values can be much lower still, as Si₃N₄'s was at 100 K.", "at_300_k_w_per_m_k": 0.709, "along_x_y_and_z_at_300_k_w_per_m_k": [0.677, 0.712, 0.737], "by_temperature_w_per_m_k": {"100 K": 0.381, "150 K": 0.513, "200 K": 0.601, "250 K": 0.663, "300 K": 0.709, "400 K": 0.77, "500 K": 0.808, "600 K": 0.832}}, "dielectric_response": {"method": "Perturbation theory in r²SCAN+rVV10 by our DFT code, on a shifted 2×2×2 mesh, with the ions' part from the harmonic modes at Γ. One soft mode can dominate that part in a cell.", "known_error": "These weren't themselves checked against measurements. In 356 oxide cells both constants were a median 2% above those of a method in VASP, whose static constant erred by about 25% against measured oxides. That one was 1.6 to 1.8 times too high for five of nine films with much La or Zr, and only 0.4 to 0.6 of the four highest measured constants, those of Nb₂O₅, SrTa₂O₆, LaLuO₃ and a bismuth borate.", "electronic_dielectric_constant": 3.12, "static_dielectric_constant": 9.2, "mean_born_charges_e": {"N": -2.24, "O": -1.95, "Si": 3.13, "Y": 3.71}}, "run_times": ["r²SCAN+rVV10 relaxation, perturbation theory with a field and Allen–Feldman sums in our DFT code (102 atoms): 470 s on 16 vCPUs (AMD EPYC)."]}